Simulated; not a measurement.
{"formula": "Zr2Fe3Ge", "space_group": "P6_3/mmc", "property": "relaxed structure and formation energy", "method": {"name": "r²SCAN", "program": "dft", "known_error": "On magnetic metals in our tests, it missed measured formation enthalpies by 0.08 eV per atom and volumes by 2% on average."}, "notes": ["A learned potential took the relaxation's first steps, and DFT finished it. No distortion of lower symmetry was looked for, except any that an order of spins or orbitals brings, so the crystal may be unstable against one.", "The hull is built from a list of measured and predicted phases of these elements, in the same method. Most of those were relaxed by a learned potential and then loosely by DFT, which in a few left the potential's cell as it was.", "In our tests the cohesive energies of 22 transition metals missed by 0.4 eV per atom on average, and a compound carries its elements' errors in proportion.", "The states at the Fermi level are averaged over about 0.1 eV.", "The formation energy is relative to ω-Zr (lower in r²SCAN than its usual form), ferromagnetic bcc Fe and diamond Ge.", "Our list of phases has no other structure of this formula, so none was compared.", "r²SCAN puts the magnetic metals Cr, Fe and Co too low in energy beside many of their compounds, so one that has been made can seem unstable, most of all where that element is among its competing phases. In our tests, the formation energies of CoSb, Co₂P, Zr₂Co, HfCo₂, FeGe, FeSi and Cr₃Si lay about 0.1 to 0.2 eV per atom above measured ones, but those of Pt's alloys with Cr or Fe (CrPt₃, FePt, FePt₃ and Fe₃Pt) lay about as far below.", "r²SCAN can give a metal moments that are too large, or that the real one lacks, and can choose the wrong order."], "values": {"formation_energy_eV_per_atom": -0.39, "energy_above_hull_meV_per_atom": 40, "cohesive_energy_eV_per_atom": 5.27, "band_gap_eV": 0.0, "states_at_fermi_level_per_eV_per_atom": 0.45, "unenhanced_sommerfeld_coefficient_mJ_per_K2_per_mol_of_atoms": 1.06, "density_g_per_cm3": 7.75, "volume_Å3_per_atom": 15.09, "magnetic_order": "ferrimagnetic", "kind_of_order_is_decided_in_this_method": true, "net_moment_μB_per_formula_unit": 4.58, "dimensions_of_bonding": 3, "is_polar": false, "nearest_neighbours_Å": {"Fe–Fe": 2.44, "Fe–Ge": 2.56, "Zr–Fe": 2.94}, "neighbours": {"Zr": "9 Fe (6 at 2.94 and 3 at 2.97 Å), 3 Ge at 2.95 Å and 4 Zr (1 at 3.08 and 3 at 3.09 Å)", "Fe": "4 Fe (2 at 2.44 and 2 at 2.58 Å), 2 Ge at 2.56 Å and 6 Zr (4 at 2.94 and 2 at 2.97 Å) [icosahedron]", "Ge": "6 Fe at 2.56 Å and 6 Zr at 2.95 Å [icosahedron]"}, "lowest_mixture_of_other_formulas": [{"formula": "ZrFe5", "space_group": "F-43m", "share_of_atoms": 0.6, "formation_energy_eV_per_atom": -0.113, "structure_is_by_analogy": true}, {"formula": "Zr3Ge2", "space_group": "P4/mbm", "share_of_atoms": 0.25, "formation_energy_eV_per_atom": -0.894, "structure_is_by_analogy": true}, {"formula": "Zr5Ge4", "space_group": "P4_12_12", "share_of_atoms": 0.15, "formation_energy_eV_per_atom": -0.921, "structure_is_from": "the Materials Project"}], "energy_above_that_mixture_meV_per_atom": 40}, "structure": {"cell": {"a": 5.016, "c": 8.313}, "sites": [["Zr", "4f", "1/3", "2/3", 0.0646], ["Fe", "6h", 0.8286, 0.6572, 0.25], ["Ge", "2a", 0, 0, 0]], "relaxed_in": "r²SCAN", "before_relaxation": {"source": "a calculated one from the Materials Project", "space_group": "P6_3/mmc", "cell": {"a": 5.01, "c": 8.297}, "sites": [["Zr", "4f", "1/3", "2/3", 0.0647], ["Fe", "6h", 0.8285, 0.657, 0.25], ["Ge", "2a", 0, 0, 0]]}}, "notes_on_the_results": {"notes": ["The relaxed crystal is itself among the listed phases, one from the Materials Project, and the Materials Project or the COD lists a sample in its space group."]}, "run_times": {"relaxation_and_ground_state": ["r²SCAN single point, 8 runs (12 atoms): from 14 s (320 k-points, light settings) to 63 s (320 k-points, spin-polarised, light settings) on 4 vCPUs, summing to 5.3 min.", "r²SCAN single point, 13 runs (spin-polarised): from 16 s to 2.2 min (both of those: 12 atoms, 320 k-points, light settings) on 16 vCPUs, summing to 7.8 min.", "r²SCAN relaxation, 4 runs (spin-polarised): from 67 s (12 atoms, 320 k-points, 7 steps) to 5.8 min (24 atoms, 192 k-points, 6 steps) on 16 vCPUs, summing to 12 min.", "r²SCAN single point with band energies (12 atoms, 600 k-points, bands at 125 k-points, spin-polarised): 22 s on 16 vCPUs (AMD EPYC).", "Together these used 5.6 vCPU-hours."]}}